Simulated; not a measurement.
{"material": "amorphous SiO₂/largely crystalline HfO₂ with an oxide layer of 75% V and 25% Ca", "family": "dipole layers between amorphous silica and largely crystalline hafnia", "design": {"dopant": "Ca", "codopant": "V", "share": 75}, "added_cations_1e14_per_cm2": {"Ca": 1.81, "V": 5.44}, "method": "Learned potentials made this structure. NEP89 quenched the two films, and PET-MAD relaxed them, and then, with every mass set to 25 u, melted the middle of the stack at 5000 K, held it at 3200 K for 4.5 ps, cooled it to 1400 K in 9 ps and then to 100 K, and relaxed it. r²SCAN at 500 eV (PAW, Γ point, dipole correction) then relaxed it for up to 12 steps, towards 0.12 eV/Å. Atoms tagged 0 stayed where the potentials put them, and those tagged 2 moved as one body. The undoped stacks' and crystalline oxides' values were calculated beforehand in the DFT code, with the same PAW files. A threshold shift is the vacuum step of a blank, which is the same stack with a layer of HfO₂, less this stack's.", "check_against_measurements": "This method missed its check: for six elements, differences between mean shifts were 0.32 V off, where 0.25 was allowed and predicting no change gives 0.44. That supports a large change's direction, and not its size. The other quantities are unchecked. No measured shift was compared for Ca. No measured shift was compared for V.", "limits": "There is no silicon channel, gate metal or fixed charge, and the layer was put at the interface by hand. The potentials have no explicit long-range electrostatics. PET-MAD's energies favour large dipoles more than r²SCAN's do, so it probably exaggerates differences between layers. The slab's free faces can set its gap. The melt's height is fixed by an assumed volume for each oxide, which the added thickness mostly repeats.", "note": "This is one small glass. Its step scatters from glass to glass by 0.6 to 1.2 V, depending on the layer, so only the mean of many is a prediction. A state's shares are as the DFT code divides it among the atoms, and another division would give other shares.", "zero_of_the_shifts": "The blank only adds HfO₂ to HfO₂, which should shift nothing, yet its vacuum step lies 0.26 ± 0.05 V from that of the stack with no layer, for an unknown cause. So the zero of these shifts is unsure by about that much, and those from the blank were mostly more negative than the measured ones.", "threshold_shift_of_all_cells_V": {"mean": -0.392, "standard_error": 0.072, "cells": 125, "mean_from_the_stack_with_no_layer": -0.116}, "r2SCAN": {"vacuum_step_hafnia_less_silica_eV": -1.068, "slab_gap_eV": 2.348, "highest_filled_state_shares": {"Si": 0.04, "O": 0.94, "Hf": 0.0, "V": 0.0, "Ca": 0.01}, "lowest_empty_state_shares": {"Si": 0.0, "O": 0.27, "Hf": 0.05, "V": 0.68, "Ca": 0.0}, "threshold_shift_V": 0.107, "largest_force_left_eV_per_angstrom": 0.106, "dopants": {"Ca": {"effective_coordination_number": 4.89, "oxygen_bond_angstrom": 2.335, "share_of_its_oxygens_on_Si": 0.5, "share_of_its_oxygens_on_Hf": 0.4}, "V": {"effective_coordination_number": 3.83, "oxygen_bond_angstrom": 1.71, "share_of_its_oxygens_on_Si": 0.17, "share_of_its_oxygens_on_Hf": 0.71}}, "Si_O_Si_bridges": 43, "oxygens_on_one_Si": 9, "O_O_bonds": 0}, "structure_from_the_learned_potentials": {"cell_angstrom": [10.5, 10.5, 30.0], "elements": "Si O Si O O Si Si O Si O O O O Si O Si O O O O Si O Si O O Si Si Si O O O O Si O O Si O O O Si O O O Si O Si O O O O O O O Si Si O O O O O O O Si Si Si O Si O O Si O O Hf Hf Hf Hf Hf O O O Hf Hf O Hf Hf O O O O O O Hf O O O O O O Hf Hf O Hf O O O O O O Hf O O O Hf O Hf O Hf Hf O O O O O Hf O Hf O O O O O Hf Hf O Hf Hf O O O O O O O O O O V O V V O O O O O V O O O V V O Ca O O O O Ca O", "tags": "1111001010010000000001011110000101010010101000101011001100011111111100112221222221112211211212121111121211121212221211212212121212211221211121221111111111111111111111111", "positions_angstrom": [[7.351, 4.852, 9.225], [5.472, 2.997, 12.23], [0.194, 1.897, 11.359], [0.495, 7.673, 12.773], [0.617, 8.298, 5.9], [5.634, 7.336, 8.58], [5.838, 4.55, 11.896], [6.863, 6.361, 9.03], [8.138, 0.552, 11.979], [8.092, 10.269, 7.976], [0.619, 5.64, 6.035], [4.754, 7.99, 9.751], [3.835, 1.949, 5.409], [0.667, 4.243, 6.865], [4.625, 6.351, 7.754], [8.202, 0.136, 6.381], [4.425, 3.103, 7.651], [7.179, 9.641, 5.569], [0.771, 4.534, 8.464], [8.822, 2.155, 8.61], [4.677, 1.736, 8.489], [6.365, 4.288, 10.36], [8.435, 2.931, 7.243], [2.66, 9.796, 9.932], [6.603, 5.437, 12.96], [2.939, 4.722, 11.477], [4.23, 2.12, 11.647], [1.352, 7.004, 6.495], [7.817, 1.752, 6.258], [5.42, 7.312, 5.408], [9.778, 3.491, 6.543], [2.689, 5.126, 9.913], [3.579, 0.453, 6.052], [3.816, 1.464, 17.131], [2.006, 3.444, 6.433], [3.574, 8.624, 10.686], [9.753, 10.49, 5.901], [1.272, 7.04, 8.129], [3.124, 7.569, 16.923], [5.799, 8.831, 5.974], [4.193, 8.866, 12.103], [2.869, 7.014, 5.947], [4.11, 0.902, 12.787], [7.788, 0.97, 9.024], [6.238, 1.427, 8.813], [0.658, 9.84, 6.397], [8.843, 4.786, 9.794], [2.009, 0.063, 5.842], [0.21, 8.899, 10.394], [0.725, 9.852, 8.006], [6.714, 0.709, 12.683], [6.947, 6.386, 18.94], [3.978, 0.544, 7.63], [3.627, 3.347, 6.255], [0.804, 7.66, 11.213], [1.154, 1.3, 12.489], [5.976, 8.555, 7.567], [4.214, 4.76, 5.656], [7.401, 4.099, 7.766], [2.368, 7.483, 10.841], [7.902, 0.232, 10.428], [4.176, 1.732, 10.061], [9.864, 4.776, 11.035], [1.42, 5.799, 9.194], [5.474, 0.311, 13.656], [2.974, 3.134, 11.739], [1.078, 10.039, 9.577], [9.401, 5.191, 12.437], [4.566, 9.791, 5.491], [4.319, 6.324, 6.151], [0.511, 0.983, 10.036], [0.317, 6.186, 10.435], [6.831, 4.444, 23.06], [9.419, 2.691, 24.159], [4.168, 9.693, 24.152], [3.536, 9.608, 16.955], [9.421, 9.69, 24.156], [8.272, 0.944, 24.584], [5.422, 6.192, 22.576], [2.7, 6.193, 22.771], [1.585, 4.444, 23.063], [5.45, 6.019, 20.437], [4.04, 4.657, 20.811], [0.558, 2.621, 20.428], [9.418, 6.189, 24.158], [5.462, 4.446, 24.535], [8.625, 7.941, 14.7], [2.314, 2.728, 19.231], [0.212, 7.946, 24.525], [6.538, 7.824, 20.964], [6.761, 0.985, 20.97], [1.585, 7.944, 23.055], [9.235, 2.44, 19.9], [8.27, 4.444, 24.587], [6.309, 6.77, 15.8], [0.211, 4.439, 24.533], [1.086, 4.48, 20.974], [1.52, 7.986, 20.937], [2.145, 2.818, 17.157], [1.88, 0.59, 14.175], [7.665, 3.765, 18.311], [6.834, 7.939, 23.057], [4.385, 5.376, 11.834], [2.698, 2.696, 22.775], [5.408, 2.765, 19.298], [2.692, 4.676, 16.804], [0.396, 9.876, 14.733], [0.173, 2.686, 22.577], [3.953, 2.704, 20.509], [7.952, 6.19, 22.765], [7.336, 9.521, 19.289], [5.419, 2.702, 22.576], [6.835, 0.944, 23.057], [2.698, 9.694, 22.764], [2.524, 9.68, 20.252], [5.461, 0.945, 24.524], [6.9, 8.726, 15.983], [5.696, 9.714, 20.484], [8.272, 7.936, 24.584], [0.428, 5.82, 14.947], [7.947, 2.695, 22.77], [3.021, 7.947, 24.582], [9.36, 7.628, 20.026], [4.168, 2.695, 24.161], [1.915, 6.245, 18.943], [1.582, 0.943, 23.057], [6.668, 1.38, 17.33], [3.021, 0.942, 24.583], [1.448, 0.909, 20.964], [0.17, 9.695, 22.571], [5.462, 7.944, 24.528], [7.256, 2.74, 20.104], [6.519, 5.354, 17.192], [3.021, 4.447, 24.592], [4.17, 6.194, 24.161], [0.446, 6.37, 20.402], [5.421, 9.689, 22.568], [2.174, 9.94, 18.37], [8.558, 5.094, 16.491], [6.806, 4.53, 20.943], [0.177, 6.189, 22.578], [0.115, 3.134, 17.524], [0.212, 0.939, 24.531], [7.944, 9.691, 22.775], [2.842, 6.897, 14.312], [5.481, 1.359, 14.911], [3.063, 6.103, 17.741], [1.792, 5.215, 12.489], [7.935, 7.938, 19.131], [1.388, 6.381, 13.763], [8.916, 9.816, 12.686], [8.231, 10.315, 15.37], [9.849, 5.299, 18.936], [1.7, 2.028, 15.42], [5.602, 3.757, 16.42], [9.26, 9.468, 14.37], [5.455, 9.314, 17.179], [9.15, 1.818, 11.947], [4.158, 8.48, 20.001], [9.283, 4.223, 17.804], [5.444, 2.012, 16.535], [0.312, 3.464, 10.934], [8.486, 5.717, 14.251], [5.806, 9.327, 14.272], [8.252, 8.041, 17.471], [3.211, 9.968, 15.089], [4.678, 5.783, 18.359], [4.933, 7.243, 13.448], [4.072, 0.549, 20.509]]}, "structure_after_r2SCAN": {"cell_angstrom": [10.5, 10.5, 30.0], "elements": "Si O Si O O Si Si O Si O O O O Si O Si O O O O Si O Si O O Si Si Si O O O O Si O O Si O O O Si O O O Si O Si O O O O O O O Si Si O O O O O O O Si Si Si O Si O O Si O O Hf Hf Hf Hf Hf O O O Hf Hf O Hf Hf O O O O O O Hf O O O O O O Hf Hf O Hf O O O O O O Hf O O O Hf O Hf O Hf Hf O O O O O Hf O Hf O O O O O Hf Hf O Hf Hf O O O O O O O O O O V O V V O O O O O V O O O V V O Ca O O O O Ca O", "tags": "1111001010010000000001011110000101010010101000101011001100011111111100112221222221112211211212121111121211121212221211212212121212211221211121221111111111111111111111111", "positions_angstrom": [[7.346, 4.85, 9.228], [5.459, 3.074, 12.251], [0.248, 1.936, 11.364], [0.532, 7.715, 12.754], [0.617, 8.298, 5.9], [5.634, 7.336, 8.58], [5.834, 4.62, 11.897], [6.863, 6.361, 9.03], [8.175, 0.626, 11.978], [8.092, 10.269, 7.976], [0.619, 5.64, 6.035], [4.765, 8.001, 9.757], [3.835, 1.949, 5.409], [0.667, 4.243, 6.865], [4.625, 6.351, 7.754], [8.202, 0.136, 6.381], [4.425, 3.103, 7.651], [7.179, 9.641, 5.569], [0.771, 4.534, 8.464], [8.822, 2.155, 8.61], [4.677, 1.736, 8.489], [6.347, 4.31, 10.363], [8.435, 2.931, 7.243], [2.657, 9.809, 9.893], [6.604, 5.519, 12.946], [2.935, 4.769, 11.488], [4.239, 2.182, 11.649], [1.352, 7.004, 6.495], [7.817, 1.752, 6.258], [5.42, 7.312, 5.408], [9.778, 3.491, 6.543], [2.672, 5.131, 9.921], [3.579, 0.453, 6.052], [3.822, 1.81, 17.188], [2.006, 3.444, 6.433], [3.548, 8.629, 10.653], [9.753, 10.49, 5.901], [1.272, 7.04, 8.129], [2.99, 7.816, 16.953], [5.799, 8.831, 5.974], [4.082, 8.883, 12.098], [2.869, 7.014, 5.947], [4.15, 0.991, 12.828], [7.788, 0.97, 9.024], [6.238, 1.427, 8.813], [0.658, 9.84, 6.397], [8.828, 4.774, 9.824], [2.009, 0.063, 5.842], [0.2, 8.931, 10.391], [0.725, 9.852, 8.006], [6.779, 0.879, 12.711], [6.786, 6.829, 18.87], [3.978, 0.544, 7.63], [3.627, 3.347, 6.255], [0.797, 7.679, 11.187], [1.2, 1.353, 12.506], [5.976, 8.555, 7.567], [4.214, 4.76, 5.656], [7.401, 4.099, 7.766], [2.34, 7.483, 10.749], [7.903, 0.264, 10.442], [4.184, 1.763, 10.071], [9.859, 4.792, 11.056], [1.408, 5.807, 9.198], [5.538, 0.501, 13.688], [2.978, 3.182, 11.746], [1.075, 10.062, 9.57], [9.409, 5.215, 12.461], [4.566, 9.791, 5.491], [4.319, 6.324, 6.151], [0.546, 1.018, 10.038], [0.294, 6.2, 10.432], [6.6, 4.856, 23.043], [9.187, 3.103, 24.142], [3.937, 10.106, 24.135], [3.496, 9.8, 17.176], [9.189, 10.103, 24.139], [8.04, 1.357, 24.567], [5.191, 6.604, 22.559], [2.469, 6.605, 22.754], [1.353, 4.856, 23.046], [5.332, 6.338, 20.416], [3.847, 5.094, 20.832], [0.388, 3.076, 20.358], [9.186, 6.602, 24.141], [5.231, 4.859, 24.518], [8.691, 8.066, 14.712], [2.169, 3.108, 19.271], [-0.019, 8.358, 24.508], [6.118, 8.237, 20.947], [6.584, 1.36, 20.938], [1.354, 8.357, 23.038], [9.066, 3.016, 19.699], [8.039, 4.856, 24.57], [6.317, 6.991, 15.724], [-0.02, 4.852, 24.516], [0.916, 4.89, 20.976], [1.398, 8.424, 20.865], [2.047, 2.994, 17.176], [1.951, 0.721, 14.233], [7.404, 4.204, 18.363], [6.602, 8.351, 23.04], [4.379, 5.436, 11.826], [2.466, 3.108, 22.758], [5.197, 3.18, 19.367], [2.575, 4.874, 16.832], [0.452, 9.997, 14.718], [-0.058, 3.098, 22.56], [3.764, 3.128, 20.603], [7.721, 6.602, 22.748], [7.17, 9.858, 19.304], [5.188, 3.114, 22.559], [6.604, 1.356, 23.04], [2.466, 10.107, 22.747], [2.256, 10.222, 20.157], [5.23, 1.358, 24.507], [6.872, 8.946, 15.904], [5.485, 10.149, 20.442], [8.04, 8.349, 24.567], [0.407, 5.93, 14.958], [7.716, 3.108, 22.753], [2.79, 8.36, 24.565], [9.185, 7.951, 20.037], [3.937, 3.108, 24.144], [1.83, 6.531, 18.971], [1.351, 1.356, 23.04], [6.598, 1.772, 17.52], [2.79, 1.354, 24.566], [1.148, 1.33, 20.936], [-0.061, 10.107, 22.554], [5.231, 8.356, 24.511], [7.052, 3.118, 20.063], [6.408, 5.612, 17.172], [2.79, 4.859, 24.575], [3.938, 6.607, 24.144], [0.317, 6.787, 20.38], [5.189, 10.102, 22.552], [1.928, 10.569, 18.285], [8.48, 5.244, 16.544], [6.663, 4.916, 20.936], [-0.054, 6.601, 22.561], [0.025, 3.374, 17.57], [-0.02, 1.351, 24.514], [7.713, 10.103, 22.758], [2.853, 6.945, 14.363], [5.568, 1.509, 14.971], [2.932, 6.323, 17.739], [1.802, 5.274, 12.509], [7.816, 8.313, 19.046], [1.405, 6.446, 13.785], [8.94, 9.882, 12.679], [8.254, 10.482, 15.304], [9.784, 5.606, 18.91], [1.675, 2.2, 15.422], [5.518, 4.011, 16.36], [9.315, 9.587, 14.367], [5.467, 9.598, 17.058], [9.196, 1.874, 11.923], [3.956, 9.273, 19.429], [9.167, 4.423, 17.923], [5.417, 2.275, 16.557], [0.346, 3.508, 10.944], [8.489, 5.827, 14.268], [5.809, 9.48, 14.198], [8.272, 8.438, 17.442], [3.233, 10.177, 15.291], [4.558, 6.037, 18.346], [4.931, 7.346, 13.456], [3.82, 1.008, 20.665]]}, "run_times": ["melt and quench of 2 cells with the learned potential PET-MAD, 64 runs (169 atoms): 3,159 to 12,857 s each on 4 vCPUs (AMD EPYC, Intel Xeon).", "r²SCAN relaxation, 128 runs (169 atoms): 112 to 1,063 s each on 16 vCPUs (AMD EPYC, Intel Xeon).", "HSE06 single point, 4 runs (169 atoms): 953 to 1,256 s each on 16 vCPUs (AMD EPYC, Intel Xeon)."]}